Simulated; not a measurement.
{"formula": "Ni2PdTe3", "space_group": "P2_1/m", "property": "orbital make-up of the electronic states", "method": {"name": "r²SCAN+rVV10, with Löwdin's projections of the states", "program": "our DFT code", "known_error": "In our tests on 61 crystals, our DFT code and VASP agreed within 0.05 eV on a centre and 1 point on a share nine times in ten, but another choice of orbitals often changes a share by 10 to 60% of itself, and typically moves a centre by 0.1 eV, or by 0.3 for an early metal's d and 0.7 for a metal's p."}, "notes": ["Our DFT code projects the states on free atoms' orbitals, made orthogonal by Löwdin's method, and our own script averages over energy, so counts and shares are approximate.", "A shell's centre is the mean energy of the middle 80% of its filled states, over all its element's atoms, and its marks are the means around their 10% and 90% points. Its count includes its share of the bonds, so a formally empty shell has one too.", "Energies are from the Fermi level, and states are counted down to −12 eV, or −17 for Te 5s and Te 5p. A shell may have gaps between its marks, so its centre is a mean and needn't be a level. Weight in a distant band can pull a mark far out, and the centre too.", "Densities of states are of both spins, and are converged to about 5%, except beside narrow peaks and in dips. Those at the Fermi level are averaged over about 0.1 eV, so beside a steep edge they take in its tail.", "The rest of the states lies in shells that aren't named, such as most elements' outer s, or in no orbital, as between the atoms. Most metals' empty p shells aren't projected on, so their neighbours' counts and shares take in part of that weight.", "These states are calculated without spin–orbit coupling, which would split Te 5p."], "values": {"filled_shells": {"Ni 3d": {"electrons_per_atom": 8.9, "centre_eV": -2.08, "lower_mark_eV": -3.9, "upper_mark_eV": -0.7}, "Pd 4d": {"electrons_per_atom": 9.2, "centre_eV": -3.4, "lower_mark_eV": -5.2, "upper_mark_eV": -1.5}, "Te 5s": {"electrons_per_atom": 1.9, "centre_eV": -11.86, "lower_mark_eV": -12.9, "upper_mark_eV": -6.8}, "Te 5p": {"electrons_per_atom": 4.2, "centre_eV": -3.71, "lower_mark_eV": -5.9, "upper_mark_eV": -0.8}}, "states_at_the_fermi_level_per_eV_per_atom": 0.64, "mean_states_per_eV_per_atom_in_ranges_from_the_fermi_level": {"−1.5 to 0 eV": 0.92, "−0.3 to 0 eV": 0.66, "0 to 0.3 eV": 0.66, "0 to 1.5 eV": 0.61}, "shares_at_the_fermi_level_percent": {"Te 5p": 45, "Ni 3d": 38, "Pd 4d": 9, "Te 5s": 1, "the rest": 6}, "states_at_the_fermi_level_per_eV_per_atom_of_its_element": {"Ni 3d": 0.74, "Pd 4d": 0.35, "Te 5s": 0.017, "Te 5p": 0.58}}, "structure": {"cell": {"a": 7.277, "b": 3.738, "c": 9.634, "beta": 103.02}, "sites": [["Ni", "2e", 0.044, 0.25, 0.4196], ["Ni", "2e", 0.6139, 0.25, 0.1042], ["Pd", "2e", 0.2175, 0.25, 0.6985], ["Te", "2e", 0.585, 0.25, 0.8432], ["Te", "2e", 0.7293, 0.25, 0.5045], ["Te", "2e", 0.9618, 0.25, 0.1576]], "relaxed_in": "r²SCAN+rVV10", "starting_structure": "a calculated one from the Alexandria database"}, "ground_state": {"method": "r²SCAN+rVV10", "program": "our DFT code", "energy_above_hull_meV_per_atom": 51, "magnetic_order": "none"}, "notes_on_the_results": {"notes": ["Within 1.5 eV of the Fermi level the density of states, per eV and atom and averaged over about 0.1 eV, is highest (1.60) at the lower end of that range. Within 1.5 eV of the Fermi level it is lowest (0.41) at the upper end of that range."]}, "run_times": {"this_property": ["Our DFT code, r²SCAN+rVV10 single point with density of states (12 atoms, 200 k-points, 1,260-point k-mesh for the density of states): 57 s on 16 vCPUs (AMD EPYC)."]}}